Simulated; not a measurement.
{"formula": "Na2TlSbS4", "space_group": "P-42_1c", "property": "band gap", "method": {"name": "HSE06, without phonons or spin–orbit coupling, but for the values that name the coupling", "program": "dft", "known_error": "In our tests on 150 semiconductors to which it gave 1 to 4 eV, HSE06 missed the measured gap by 0.3 eV on average, and was up to about 1 eV too narrow in ionic ones."}, "notes": ["HSE06's band edges were sought on its k-mesh, at points where the ground state's bands lie at or near their edges, and where its own levels pointed to a narrower gap. So a place that symmetry doesn't fix is usually taken from those bands, and is only rough.", "The change that spin–orbit coupling makes to the gap is from HSE06 made self-consistent with it.", "In our tests on 16 gaps under 4 eV, HSE06 with the coupling was 0.2 eV narrower than measured on average, and it can be 1 eV narrower in an ionic crystal.", "Coordinates of k are in the reciprocal axes of the conventional cell."], "values": {"band_gap_eV": 2.71, "gap_type": "indirect", "valence_top_at": "Γ", "conduction_bottom_at": "near k = (0.4, 0.35, 0.5)", "least_direct_gap_eV": 2.93, "least_direct_gap_at": "near k = (0.27, 0, 0)", "band_gap_with_spin_orbit_eV": 2.63, "least_direct_gap_with_spin_orbit_eV": 2.84}, "structure": {"cell": {"a": 7.041, "c": 7.886}, "sites": [["Na", "4d", 0, 0.5, 0.104], ["Tl", "2a", 0, 0, 0], ["Sb", "2b", 0, 0, 0.5], ["S", "8e", 0.1682, 0.226, 0.3411]], "relaxed_in": "r²SCAN+rVV10", "starting_structure": "a calculated one, made by putting other elements into a structure from the Materials Project or the Crystallography Open Database and relaxing it with the learned potential PET-OMat"}, "ground_state": {"method": "r²SCAN+rVV10", "program": "dft", "energy_above_hull_meV_per_atom": 0, "band_gap_eV": 2.2, "band_gap_with_spin_orbit_eV": 2.12, "magnetic_order": "none"}, "run_times": {"this_property": ["HSE06 single point with band energies, 2 runs (16 atoms): 30 s (3×3×3 k-mesh, bands at 3 k-points) and 57 s (32 k-points, bands at 6 k-points) on 16 vCPUs (Intel Xeon).", "HSE06+SOC single point with band energies (16 atoms, 3×3×3 k-mesh, bands at 3 k-points): 2.7 min on 32 vCPUs (Intel Xeon).", "Together these used 1.8 vCPU-hours."]}}